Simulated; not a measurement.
{"formula": "Mg(XeF2)2(AsF6)2", "space_group": "Pbam", "property": "phonon spectrum", "method": {"name": "harmonic phonons by finite displacements in r²SCAN+rVV10", "program": "The DFT code for the forces and phonopy 4.13 for the interpolation, with our own scripts for the force constants and sums", "known_error": "In our tests of r²SCAN on insulators without moments, the highest optical frequency at Γ, without any longitudinal shift, was typically 1.3% from the measured one (91 crystals) and the entropy at 298 K 1.2% (62), with nine in ten within about 6 and 4%, but one soft polar mode was 30% too low."}, "notes": ["The force constants are from frozen waves at 8 distinct wavevectors, on a superlattice that is at least 10 Å across.", "The LO–TO splitting is from Born charges and ε∞ found by perturbation theory with r²SCAN.", "The optical frequencies at Γ are without the shift of the longitudinal modes.", "The sums over the modes are given whether or not the crystal survives to each temperature, and leave out anharmonicity and thermal expansion.", "An instability between the calculated wavevectors could be missed, as could a weak one to a uniform strain.", "The Debye temperature is that of a Debye spectrum with the same mean frequency, and can lie far from the usual one, which rests on the sound waves.", "The dispersion's lines are in the reciprocal axes of the conventional cell, and run from Γ up to the wave that doubles the primitive cell. A point with * is interpolated, which is least sure for the lowest branches, and can make a real mode imaginary. At ζ = 0 the longitudinal modes have their shift for that direction. Only the lowest and the highest modes are listed, and … stands for the rest.", "Wavevectors q are in the reciprocal axes of the conventional cell.", "The values leave out spin–orbit coupling.", "The remaining notes are on the crystal's structure and ground state.", "The gap of a halide in r²SCAN+rVV10 is typically 25 to 35% too narrow, by our tests.", "With spin–orbit coupling a gap in r²SCAN+rVV10 is usually too narrow, so it needn't be nearer the real one than the gap without."], "caution": "Some of these results are doubtful; see the notes after them.", "values": {"has_imaginary_modes": null, "highest_frequency_cm-1": 761, "optical_frequencies_at_gamma_cm-1": [31, 32, 33, 35, 36, 40, 44, 45, 45, 45, 46, 48, 50, 51, 56, 64, 69, 70, 70, 74, 75, 84, 85, 88, 91, 95, 100, 100, 103, 111, 112, 114, 115, 123, 124, 124, 125, 131, 133, 138, 139, 206, 207, 210, 210, 210, 214, 219, 221, 232, 232, 232, 233, 240, 240, 240, 241, 249, 249, 270, 271, 273, 275, 306, 307, 337, 338, 349, 349, 351, 352, 362, 363, 366, 366, 370, 370, 378, 378, 380, 383, 383, 383, 385, 386, 400, 400, 406, 412, 433, 446, 505, 505, 508, 518, 519, 519, 541, 548, 562, 565, 569, 574, 584, 587, 594, 598, 655, 656, 665, 668, 686, 686, 693, 693, 709, 711, 720, 726, 729, 731, 744, 758], "highest_longitudinal_frequency_at_gamma_cm-1": 761, "frequencies_at_zone_boundary_cm-1": {"q = (0, 0, 1/2)": [17, 31, 35, 37, 43, 45, 47, 51, 55, 55, 56, 56, 57, 58, 63, 65, 70, 70, 76, 77, 89, 90, 92, 96, 97, 97, 98, 100, 101, 102, 108, 108, 108, 112, 118, 118, 119, 121, 122, 124, 127, 135, 139, 143, 205, 206, 215, 216, 216, 218, 218, 220, 222, 224, 224, 228, 231, 231, 245, 245, 252, 252, 280, 280, 283, 287, 304, 304, 334, 334, 337, 341, 344, 344, 357, 357, 366, 366, 370, 371, 379, 381, 388, 389, 390, 390, 392, 401, 404, 407, 410, 410, 433, 433, 493, 497, 519, 527, 540, 548, 551, 552, 553, 557, 564, 574, 581, 587, 590, 594, 647, 648, 655, 656, 702, 703, 703, 705, 711, 711, 721, 728, 729, 735, 735, 737], "q = (0, 1/2, 0)": [19, 19, 19, 19, 25, 25, 37, 37, 42, 42, 43, 43, 46, 46, 46, 46, 59, 59, 67, 67, 70, 70, 75, 75, 84, 84, 91, 91, 97, 97, 102, 102, 112, 112, 113, 113, 124, 124, 128, 128, 129, 129, 139, 139, 208, 208, 210, 210, 214, 214, 220, 220, 232, 232, 233, 233, 240, 240, 241, 241, 249, 249, 271, 271, 275, 275, 306, 306, 337, 337, 349, 349, 352, 352, 363, 363, 366, 366, 370, 370, 378, 378, 383, 383, 383, 383, 386, 386, 400, 400, 409, 409, 449, 449, 505, 505, 513, 513, 519, 519, 551, 551, 563, 563, 577, 577, 586, 586, 595, 595, 655, 655, 667, 667, 686, 686, 693, 693, 710, 710, 724, 724, 737, 737, 760, 760], "q = (1/2, 0, 0)": [22, 22, 25, 25, 33, 33, 34, 34, 40, 40, 41, 41, 50, 50, 52, 52, 62, 62, 65, 65, 66, 66, 71, 71, 82, 82, 92, 92, 93, 93, 105, 105, 116, 116, 117, 117, 123, 123, 124, 124, 129, 129, 133, 133, 207, 207, 210, 210, 213, 213, 217, 217, 231, 231, 234, 234, 240, 240, 242, 242, 248, 248, 271, 271, 286, 286, 306, 306, 338, 338, 346, 346, 354, 354, 366, 366, 366, 366, 371, 371, 378, 378, 381, 381, 383, 383, 391, 391, 399, 399, 406, 406, 439, 439, 506, 506, 518, 518, 526, 526, 548, 548, 563, 563, 579, 579, 589, 589, 598, 598, 662, 662, 670, 670, 688, 688, 691, 691, 715, 715, 727, 727, 732, 732, 751, 751], "q = (1/2, 1/2, 0)": [22, 22, 26, 26, 31, 31, 35, 35, 40, 40, 42, 42, 49, 49, 51, 51, 63, 63, 65, 65, 67, 67, 71, 71, 81, 81, 92, 92, 93, 93, 105, 105, 116, 116, 118, 118, 121, 121, 126, 126, 131, 131, 132, 132, 208, 208, 209, 209, 214, 214, 217, 217, 231, 231, 234, 234, 240, 240, 242, 242, 248, 248, 271, 271, 285, 285, 306, 306, 338, 338, 346, 346, 354, 354, 366, 366, 366, 366, 371, 371, 378, 378, 381, 381, 383, 383, 389, 389, 399, 399, 408, 408, 440, 440, 506, 506, 518, 518, 528, 528, 546, 546, 567, 567, 576, 576, 590, 590, 594, 594, 665, 665, 665, 665, 688, 688, 691, 691, 717, 717, 718, 718, 745, 745, 747, 747], "q = (1/2, 0, 1/2)": [23, 23, 36, 36, 46, 46, 50, 50, 52, 52, 55, 55, 58, 58, 67, 67, 70, 70, 75, 75, 87, 87, 92, 92, 97, 97, 101, 101, 106, 106, 109, 109, 115, 115, 120, 120, 121, 121, 125, 125, 129, 129, 129, 129, 212, 212, 213, 213, 216, 216, 219, 219, 221, 221, 224, 224, 231, 231, 246, 246, 252, 252, 279, 279, 280, 280, 306, 306, 335, 335, 339, 339, 340, 340, 363, 363, 365, 365, 371, 371, 381, 381, 384, 384, 390, 390, 391, 391, 408, 408, 412, 412, 432, 432, 499, 499, 527, 527, 541, 541, 550, 550, 555, 555, 572, 572, 585, 585, 589, 589, 651, 651, 652, 652, 706, 706, 708, 708, 712, 712, 719, 719, 729, 729, 736, 736], "q = (0, 1/2, 1/2)": [24, 24, 37, 37, 47, 47, 49, 49, 52, 52, 56, 56, 59, 59, 63, 63, 70, 70, 76, 76, 90, 90, 94, 94, 98, 98, 99, 99, 100, 100, 108, 108, 110, 110, 118, 118, 119, 119, 124, 124, 130, 130, 142, 142, 205, 205, 216, 216, 216, 216, 219, 219, 223, 223, 226, 226, 231, 231, 245, 245, 252, 252, 280, 280, 285, 285, 304, 304, 334, 334, 339, 339, 344, 344, 357, 357, 366, 366, 370, 370, 380, 380, 388, 388, 391, 391, 395, 395, 406, 406, 411, 411, 433, 433, 494, 494, 525, 525, 541, 541, 551, 551, 554, 554, 572, 572, 585, 585, 591, 591, 647, 647, 655, 655, 703, 703, 703, 703, 711, 711, 728, 728, 732, 732, 733, 733], "q = (1/2, 1/2, 1/2)": [26, 26, 32, 32, 44, 44, 52, 52, 54, 54, 54, 54, 58, 58, 67, 67, 70, 70, 74, 74, 87, 87, 93, 93, 100, 100, 100, 100, 102, 102, 110, 110, 114, 114, 121, 121, 124, 124, 125, 125, 127, 127, 129, 129, 212, 212, 213, 213, 217, 217, 219, 219, 221, 221, 224, 224, 231, 231, 246, 246, 252, 252, 279, 279, 280, 280, 306, 306, 335, 335, 339, 339, 340, 340, 363, 363, 365, 365, 371, 371, 380, 380, 386, 386, 390, 390, 391, 391, 408, 408, 412, 412, 432, 432, 499, 499, 524, 524, 546, 546, 552, 552, 553, 553, 571, 571, 585, 585, 589, 589, 651, 651, 652, 652, 706, 706, 708, 708, 712, 712, 718, 718, 732, 732, 733, 733]}, "dispersion_cm-1": {"(ζ, 0, 0)": {"ζ = 0": [0, 0, 0, 31, 32, 33, 36, 36, 40, 45, 45, 45, 45, 46, 48, 50, 51, "…", 729, 731, 732, 744, 759], "ζ = 1/4*": [12, 15, 29, 30, 32, 33, 33, 36, 36, 38, 39, 45, 47, 49, 51, "…", 729, 730, 733, 746, 756], "ζ = 1/2": [22, 22, 25, 25, 33, 33, 34, 34, 40, 40, 41, 41, 49, 49, 52, 52, 63, 63, 65, 65, 66, 66, 71, 71, 82, 82, 92, 92, 93, 93, "…", 691, 691, 715, 715, 727, 727, 732, 732, 751, 751]}, "(0, ζ, 0)": {"ζ = 0": [0, 0, 0, 31, 32, 33, 35, 36, 40, 45, 45, 45, 45, 46, 48, 51, 51, 56, "…", 726, 731, 744, 758, 761], "ζ = 1/4*": [10, 10, 12, 26, 28, 33, 37, 37, 40, 41, 45, 45, 46, 46, 46, 47, "…", 726, 733, 742, 759, 761], "ζ = 1/2": [19, 19, 19, 19, 25, 25, 37, 37, 42, 42, 43, 43, 46, 46, 46, 46, 59, 59, 67, 67, 70, 70, 75, 75, 84, 84, 91, 91, 97, 97, "…", 693, 693, 710, 710, 724, 724, 737, 737, 760, 760]}, "(0, 0, ζ)": {"ζ = 0": [0, 0, 0, 31, 32, 33, 35, 36, 40, 45, 45, 45, 45, 46, 50, 50, 51, 56, "…", 729, 729, 731, 744, 758], "ζ = 1/4*": [22, 24, 24, 33, 36, 36, 40, 44, 46, 50, 51, 52, 52, 53, 61, "…", 729, 730, 732, 740, 747], "ζ = 1/2": [17, 31, 35, 37, 43, 45, 47, 51, 55, 55, 56, 56, 57, 58, 63, 65, "…", 728, 729, 735, 735, 737]}}, "density_of_states": {"bin_width_cm-1": 40, "percent_of_modes": [5, 12, 11, 6, 0, 10, 6, 3, 5, 12, 4, 0, 3, 4, 6, 0, 3, 5, 4]}, "mean_frequency_cm-1": 312, "mean_frequency_by_element_cm-1": {"Mg": 324, "As": 348, "Xe": 111, "F": 331}, "debye_temperature_of_the_mean_frequency_K": 598, "widest_gap_cm-1": 62, "branch_groups": [{"branches": 44, "range_cm-1": [0, 143], "kinetic_energy_percent": {"F": 65, "Xe": 23, "As": 11}}, {"branches": 50, "range_cm-1": [205, 452], "kinetic_energy_percent": {"F": 80}}, {"branches": 16, "range_cm-1": [493, 607], "kinetic_energy_percent": {"F": 92}}, {"branches": 4, "range_cm-1": [647, 671], "kinetic_energy_percent": {"F": 91}}, {"branches": 12, "range_cm-1": [686, 761], "kinetic_energy_percent": {"F": 75, "As": 24}}], "zero_point_energy_meV_per_atom": 58.0, "vibrational_free_energy_meV_per_atom": {"50 K": 57, "100 K": 53, "200 K": 38, "298 K": 15, "600 K": -94, "1000 K": -294}, "vibrational_entropy_J_per_K_mol_atoms": {"50 K": 4.3, "100 K": 9.8, "200 K": 19.1, "298 K": 26.4, "600 K": 41.7, "1000 K": 53.9}, "isochoric_heat_capacity_J_per_K_mol_atoms": {"50 K": 5.9, "100 K": 10.4, "200 K": 16.5, "298 K": 19.9, "600 K": 23.4, "1000 K": 24.3}, "isochoric_specific_heat_at_298_K_J_per_g_K": 0.563, "mean_on_site_force_constant_N_per_m": {"Mg": 171, "As": 840, "Xe": 214, "F": 175}, "rms_displacement_along_one_axis_at_298_K_Å": null, "rms_displacement_along_one_axis_at_0_K_Å": null, "rms_displacement_by_axis_at_298_K_Å": null}, "structure": {"cell": {"a": 9.13, "b": 13.553, "c": 5.37}, "sites": [["Mg", "2a", 0, 0, 0], ["As", "4h", 0.2328, 0.075, 0.5], ["Xe", "4g", 0.1362, 0.3362, 0], ["F", "4g", -0.0419, 0.2569, 0], ["F", "4g", 0.1731, 0.9198, 0], ["F", "4h", 0.2421, 0.2013, 0.5], ["F", "4h", 0.2945, 0.4494, 0.5], ["F", "8i", 0.0909, 0.0851, 0.2694], ["F", "8i", 0.1388, 0.5657, 0.2681]], "relaxed_in": "r²SCAN+rVV10", "starting_structure": "a measured one from the Crystallography Open Database"}, "ground_state": {"method": "r²SCAN+rVV10", "program": "dft", "energy_above_hull_meV_per_atom": 0, "magnetic_order": "none"}, "notes_on_the_results": {"notes": ["The zone's boundary is listed only where a wave doubles the cell. The softest mode there has 44% of its kinetic energy on F, 41% on Xe and 14% on As. F moves furthest.", "A mode at Γ or on the zone's boundary is too soft, beside the calculation's noise, to be sure of its frequency or that it's real, so the displacements are unsettled and may be far off, and the sums at 50 to 200 K are less sure than the rest.", "The remaining notes are on the crystal's structure and ground state.", "The crystal's relaxation moved far from the starting structure.", "Its volume ends 8% smaller and its cell's b ends 11% shorter than in the measured structure from which it began. The calculation leaves out thermal and zero-point expansion.", "The ground state's band edges weren't searched for again with spin–orbit coupling, so its gap with that may be too wide."]}, "run_times": {"this_property": ["r²SCAN+rVV10 single point, 165 runs: from 13 s (42 atoms, 32 k-points) to 2.5 min (84 atoms, 16 k-points) on 16 vCPUs, summing to 1.8 h.", "r²SCAN DFPT permittivity and Born charges with their ground state (42 atoms, 16 k-points, further k-points of its own for the field's response): 59 s on 16 vCPUs (AMD EPYC).", "phonopy, phonon spectrum and thermal properties from given force constants (42 atoms): 20 s on 4 vCPUs (Intel Xeon).", "phonopy, phonon density of states from given force constants (42 atoms): 2 s on 4 vCPUs (Intel Xeon).", "phonopy, phonon dispersion from given force constants (42 atoms): 3 s on 4 vCPUs (Intel Xeon).", "Together these used 30 vCPU-hours."]}}